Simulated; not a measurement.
{"formula": "CaFe3Ti4O12", "space_group": "Im-3", "property": "vacancy", "of": {"defect": "O vacancy", "charge": 0}, "method": {"name": "r²SCAN+U (U = 2.5 eV on Fe and 1.4 eV on Ti) supercell, relaxed in a fixed cell", "program": "dft", "known_error": ""}, "notes": ["It is in a ferromagnetic supercell of 80 atoms that repeats every 10.6 Å.", "With a U, the energy of elemental O has a shift that is fitted to measured formation enthalpies.", "In the compound the chemical potential of O is at most its element's, and wherever it is lower, the vacancy costs less by as much.", "Only the neutral defect was calculated, though in a crystal with a gap a charged one may cost less.", "The remaining notes are on the crystal's structure and ground state.", "The measured crystal that matches it was made under high pressure, and may be only metastable at normal pressure.", "In our tests on oxides, the gap in r²SCAN with a U missed measured ones by 0.5 eV on average, and was about as often too wide as too narrow.", "r²SCAN+U can choose the wrong magnetic order, or give one to a crystal that really has none."], "caution": "The crystal's structure or ground state is in some doubt; see the notes after the results.", "structure": {"cell": {"a": 7.48}, "sites": [["Ca", "2a", 0, 0, 0], ["Fe", "6b", 0, 0.5, 0.5], ["Ti", "8c", 0.25, 0.25, 0.25], ["O", "24g", 0, 0.1882, 0.2986]], "relaxed_in": "r²SCAN+U (U = 2.5 eV on Fe and 1.4 eV on Ti)", "starting_structure": "a measured one from the Crystallography Open Database"}, "values": {"formation_energy_with_its_atom_put_in_its_element_eV": 5.7, "element_as": "O₂'s fitted energy", "change_of_net_moment_muB": 0.0}, "ground_state": {"method": "r²SCAN+U", "program": "dft", "energy_above_hull_meV_per_atom": 29, "magnetic_order": "ferromagnetic", "kind_of_order_is_decided_in_this_method": false}, "notes_on_the_results": {"notes": ["Relaxing moves the nearest atoms: 2 Ti by 0.19 Å outwards; 1 Fe by 0.14 Å inwards.", "The crystal's gap in r²SCAN+U is 1.55 eV, and the vacancy leaves 1.0 electrons in it, about 0.6 eV above the valence band, and 1.0 electrons in the conduction band or near it. Electrons or holes crowd the band of so small a cell, and an estimate of that, 0.07 eV, has been taken off the energy. Even so, the vacancy's energy can lie 0.5 eV from a lone one's.", "Taken as a simple anion's, the vacancy frees two electrons. A U can hold them on single atoms, so relaxations were started with them on chosen atoms, and with none chosen. In the lowest, no single atom with a U takes up much of them. Of the four starts, one ended in that state. The start on 2 Ti at 2.0 Å ended with them on no single atom with a U, 0.34 eV higher, and with a net moment of 50.0 μB in the cell against the lowest's 48.0. The start on 1 Ti at 2.0 Å and 1 Ti at 3.8 Å ended with them partly on 1 Ti at 3.8 Å, 0.17 eV higher, and with a net moment of 50.0 μB in the cell against the lowest's 48.0. The start on 1 Ti at 3.8 Å and 1 Ti at 3.9 Å ended with them partly on 1 Ti at 3.8 Å and 1 Ti at 3.9 Å, 0.24 eV higher, and with a net moment of 50.0 μB in the cell against the lowest's 48.0. Other placements may be lower.", "The vacancy is set against the supercell relaxed without it, which lies 0.03 eV under the undistorted crystal. A learned potential (PET-OMat) gave DFT its first guess. It finds the crystal itself ready to distort, as DFT does, so it didn't look for other minima, and one may be lower.", "The remaining notes are on the crystal's structure and ground state.", "The magnetic order is undecided, since the lowest states are too close to rank with confidence.", "The gap depends on the order: in r²SCAN+U and on the same k-points, another state, with opposed spins and no net moment, has a gap that is 0.12 eV wider."]}, "run_times": {"this_property": ["The learned potential PET-OMat, relaxations of a supercell with a vacancy (79 atoms, 1 defect position): 47 s on 16 vCPUs (AMD EPYC).", "r²SCAN+U single point, 3 runs (spin-polarised): from 47 s (79 atoms, 2×2×2 k-mesh) to 2.3 min (80 atoms, 3×3×3 k-mesh) on 16 vCPUs (AMD EPYC), summing to 5.0 min.", "r²SCAN+U single point, 2 runs (20 atoms, spin-polarised): 6 s (32 k-points) and 23 s (108 k-points) on 4 vCPUs (Intel Xeon).", "r²SCAN+U relaxation in a fixed cell, 5 runs (2×2×2 k-mesh, spin-polarised): from 77 s (80 atoms, 6 steps) to 5.9 min (79 atoms, 13 steps) on 16 vCPUs, summing to 15 min.", "Together these used 5.5 vCPU-hours.", "Its runs, timed or not, include those on the perfect crystal, but not any shared ones behind its element's energy."]}}